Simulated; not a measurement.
{"formula": "BaPd2P4", "space_group": "I4/mmm", "property": "Bader charges", "method": {"name": "r²SCAN, with Bader's analysis of the density", "program": "our DFT code", "known_error": "In our tests on over 100 crystals, our DFT code's and VASP's mean charges of an element differed by 0.01 e in the median, and by about 0.3 e at most, in perchlorates, where our DFT code's match a calculation with all the electrons."}, "notes": ["A Bader charge is not an oxidation state: in a salt it's usually smaller, and in an alloy it also counts how the atoms share the space.", "Our own script averages the atoms' charges, and gives any maximum of the density on a bond between two like atoms of a non-metal or metalloid to those atoms.", "Electrons between the atoms, as in an electride, count as an atom's unless the density has a maximum there."], "values": {"mean_charges_e": {"Ba": 1.4, "Pd": -0.22, "P": -0.24}, "mean_basin_volumes_Å3": {"Ba": 25.8, "Pd": 19.9, "P": 18.5}}, "structure": {"cell": {"a": 6.846, "c": 5.962}, "sites": [["Ba", "2a", 0, 0, 0], ["Pd", "4d", 0, 0.5, 0.25], ["P", "8j", 0.2733, 0.5, 0]], "relaxed_in": "r²SCAN", "starting_structure": "a calculated one from the Materials Project"}, "ground_state": {"method": "r²SCAN", "program": "our DFT code", "energy_above_hull_meV_per_atom": 19, "magnetic_order": "none"}, "run_times": {"this_property": ["Our DFT code, r²SCAN single point with Bader charges (7 atoms, 9×9×9 k-mesh): 9 s on 4 vCPUs (AMD EPYC)."]}}